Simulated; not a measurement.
{"material": "amorphous SiO₂/largely crystalline HfO₂ with an oxide layer of Ga, at 3.6×10¹⁴ cations/cm²", "family": "thinner and thicker dipole layers between amorphous silica and largely crystalline hafnia", "design": {"dopant": "Ga", "codopant": null, "share": 50, "cations": 4}, "added_cations_1e14_per_cm2": {"Ga": 3.63}, "method": "Learned potentials made this structure. NEP89 quenched the two films, and PET-MAD relaxed them, and then, with every mass set to 25 u, melted the middle of the stack at 5000 K, held it at 3200 K for 4.5 ps, cooled it to 1400 K in 9 ps and then to 100 K, and relaxed it. r²SCAN at 500 eV (PAW, Γ point, dipole correction) then relaxed it for up to 12 steps, towards 0.12 eV/Å. Atoms tagged 0 stayed where the potentials put them, and those tagged 2 moved as one body. The undoped stacks' and crystalline oxides' values were calculated beforehand in the DFT code, with the same PAW files. A threshold shift is the vacuum step of a blank, which is the same stack with a layer of HfO₂, less this stack's. The blank's layer has as many cations as this one. What HSE06 adds to the blank is taken from a blank with eight. No cell was tested for whether bonds still join the silica to the hafnia.", "check_against_measurements": "At this dose the method failed its check. With La, Al and Y, mean shifts from the blank were 0.165 V off, where predicting no shift gives 0.166, though the three came out in the measured order. From the stack with no layer, which wasn't the check's zero, they were 0.05 V off. The measured values were interpolated or scaled from other doses, and the other elements and quantities are unchecked at this one. No measured shift was compared for Ga.", "limits": "There is no silicon channel, gate metal or fixed charge, and the layer was put at the interface by hand. The potentials have no explicit long-range electrostatics. PET-MAD's energies favour large dipoles more than r²SCAN's do, so it probably exaggerates differences between layers. The slab's free faces can set its gap. The melt's height is fixed by an assumed volume for each oxide, which the added thickness mostly repeats.", "note": "This is one small glass. Its step scatters from glass to glass by 0.6 to 1.2 V, depending on the layer, so only the mean of many is a prediction. A state's shares are as the DFT code divides it among the atoms, and another division would give other shares.", "zero_of_the_shifts": "The blank only adds HfO₂ to HfO₂, which should shift nothing, yet its vacuum step lies 0.21 ± 0.05 V from that of the stack with no layer, for an unknown cause. So the zero of these shifts is unsure by about that much, and those from the blank were mostly more negative than the measured ones.", "threshold_shift_of_all_cells_V": {"mean": 0.1, "standard_error": 0.074, "cells": 126, "mean_from_the_stack_with_no_layer": 0.311}, "r2SCAN": {"vacuum_step_hafnia_less_silica_eV": 0.187, "slab_gap_eV": 3.457, "highest_filled_state_shares": {"O": 0.96, "Si": 0.0, "Hf": 0.04, "Ga": 0.0}, "lowest_empty_state_shares": {"O": 0.57, "Si": 0.09, "Hf": 0.11, "Ga": 0.23}, "threshold_shift_V": -2.069, "largest_force_left_eV_per_angstrom": 0.117, "dopants": {"Ga": {"effective_coordination_number": 3.8, "oxygen_bond_angstrom": 1.844, "share_of_its_oxygens_on_Si": 0.25, "share_of_its_oxygens_on_Hf": 0.67}}, "Si_O_Si_bridges": 42, "oxygens_on_one_Si": 12, "O_O_bonds": 0}, "structure_from_the_learned_potentials": {"cell_angstrom": [10.5, 10.5, 28.0], "elements": "O O Si O O O O Si O O O Si O O O Si O Si Si O O O O O O O Si O Si Si O O O Si O O Si O Si O Si O O O O Si O O Si O Si O O O O Si O O Si O O Si Si O O Si Si O Si Si O O O Hf O Hf O Hf Hf Hf Hf Hf O O O O O Hf O O O O O O O Hf O Hf O Hf O Hf O O Hf O Hf O Hf O O O Hf O O O O Hf O O O O O Hf O Hf Hf O O O Hf O Hf O O O O Hf O Hf O O O O Ga O Ga Ga O O O O O Ga", "tags": "0111011001111001111101001101100101010000011001100000110001111011000011011112221212222212111212112221222111221211112221221212112112111111222221211111111111", "positions_angstrom": [[8.967, 6.445, 8.479], [8.336, 1.236, 13.147], [1.81, 2.63, 11.915], [4.801, 6.833, 10.041], [9.405, 0.626, 8.365], [8.411, 6.63, 12.684], [9.21, 4.953, 10.587], [9.169, 3.607, 6.61], [5.308, 5.463, 5.651], [5.562, 3.032, 13.425], [7.647, 9.184, 12.213], [7.344, 7.649, 11.977], [3.346, 9.946, 13.164], [7.286, 8.563, 8.243], [1.901, 3.538, 7.892], [9.867, 0.877, 12.697], [7.335, 0.473, 9.941], [2.031, 4.33, 9.278], [8.949, 0.035, 9.798], [3.121, 9.708, 10.284], [4.008, 9.13, 7.732], [3.623, 4.668, 9.388], [6.119, 5.39, 8.084], [0.86, 5.498, 9.152], [7.973, 8.454, 14.941], [0.967, 8.056, 14.602], [3.455, 10.267, 8.727], [4.887, 4.86, 11.696], [3.558, 0.009, 11.675], [6.698, 5.622, 6.532], [3.082, 10.198, 5.57], [9.769, 0.487, 11.1], [2.336, 0.606, 7.903], [0.5, 9.542, 15.14], [7.866, 4.524, 6.185], [0.452, 2.097, 12.613], [9.377, 0.523, 6.738], [7.292, 7.122, 6.176], [1.704, 3.716, 6.289], [3.676, 7.601, 5.436], [1.979, 0.696, 6.308], [0.06, 10.354, 13.779], [5.822, 7.235, 12.421], [3.804, 6.419, 7.616], [4.608, 0.813, 9.25], [2.811, 4.022, 14.477], [5.971, 2.61, 10.715], [8.884, 2.026, 6.286], [8.414, 7.812, 9.153], [9.402, 3.874, 8.195], [4.685, 5.792, 8.807], [0.396, 0.261, 6.161], [1.562, 3.424, 10.53], [2.564, 3.605, 12.937], [2.661, 4.949, 5.726], [9.754, 5.168, 9.1], [0.123, 4.007, 5.928], [9.806, 4.526, 13.067], [5.895, 3.638, 11.974], [3.207, 6.844, 12.299], [7.546, 7.284, 10.417], [7.172, 8.71, 6.609], [8.719, 5.139, 12.092], [2.841, 1.436, 11.553], [8.358, 9.813, 6.24], [4.127, 9.036, 6.115], [3.829, 6.07, 6.033], [2.122, 2.226, 5.732], [4.628, 6.46, 11.619], [5.857, 1.065, 10.238], [5.762, 9.239, 5.943], [9.396, 8.963, 9.656], [7.323, 4.345, 12.285], [9.92, 4.42, 14.995], [2.126, 1.678, 18.123], [3.919, 9.375, 21.029], [0.418, 5.494, 22.509], [2.166, 1.539, 22.132], [3.966, 10.028, 15.121], [7.415, 4.131, 21.039], [6.053, 4.434, 14.83], [2.168, 6.791, 22.137], [9.157, 5.542, 20.558], [7.419, 7.939, 22.564], [9.155, 0.291, 20.546], [0.417, 7.937, 22.56], [4.11, 0.675, 16.849], [0.417, 4.128, 21.035], [7.376, 9.7, 18.951], [9.923, 9.802, 16.326], [9.42, 5.832, 16.28], [5.67, 8.261, 20.748], [3.651, 6.779, 17.598], [2.166, 5.54, 20.554], [0.28, 4.288, 18.922], [2.238, 10.232, 18.111], [7.414, 2.686, 22.562], [7.416, 9.377, 21.029], [9.164, 3.015, 20.746], [9.377, 5.995, 18.496], [9.166, 8.261, 20.745], [0.416, 9.376, 21.031], [7.411, 0.244, 22.504], [0.055, 2.803, 15.788], [2.496, 6.875, 14.14], [0.45, 9.716, 18.825], [9.163, 1.54, 22.132], [5.665, 3.014, 20.748], [0.566, 2.809, 17.671], [5.668, 5.543, 20.556], [7.895, 3.761, 15.433], [2.096, 4.131, 17.126], [9.108, 10.313, 18.133], [6.344, 6.288, 15.81], [3.918, 0.241, 22.502], [2.168, 3.012, 20.743], [0.417, 2.684, 22.555], [7.389, 2.834, 17.343], [5.664, 0.292, 20.544], [3.917, 7.936, 22.56], [5.752, 2.044, 18.324], [2.167, 8.262, 20.745], [8.314, 7.544, 17.888], [5.668, 6.79, 22.142], [3.849, 8.002, 15.086], [3.844, 2.821, 17.352], [5.665, 1.537, 22.132], [7.906, 4.32, 18.485], [5.551, 3.583, 16.456], [0.409, 0.244, 22.502], [5.658, 0.058, 18.337], [1.949, 10.02, 15.941], [2.328, 5.625, 18.45], [9.266, 1.819, 18.034], [5.559, 9.067, 16.667], [3.193, 2.747, 15.352], [7.414, 5.494, 22.52], [9.166, 6.792, 22.141], [3.914, 2.684, 22.562], [3.917, 4.128, 21.036], [2.164, 0.289, 20.549], [3.803, 4.108, 18.92], [3.917, 5.494, 22.511], [3.918, 9.561, 18.895], [8.053, 7.118, 16.13], [5.289, 0.266, 11.606], [6.883, 0.151, 12.884], [7.044, 9.777, 15.655], [3.989, 5.201, 14.572], [0.68, 6.77, 18.398], [5.858, 10.498, 14.386], [7.362, 0.606, 16.856], [1.521, 5.104, 14.702], [4.949, 7.294, 16.51]]}, "structure_after_r2SCAN": {"cell_angstrom": [10.5, 10.5, 28.0], "elements": "O O Si O O O O Si O O O Si O O O Si O Si Si O O O O O O O Si O Si Si O O O Si O O Si O Si O Si O O O O Si O O Si O Si O O O O Si O O Si O O Si Si O O Si Si O Si Si O O O Hf O Hf O Hf Hf Hf Hf Hf O O O O O Hf O O O O O O O Hf O Hf O Hf O Hf O O Hf O Hf O Hf O O O Hf O O O O Hf O O O O O Hf O Hf Hf O O O Hf O Hf O O O O Hf O Hf O O O O Ga O Ga Ga O O O O O Ga", "tags": "0111011001111001111101001101100101010000011001100000110001111011000011011112221212222212111212112221222111221211112221221212112112111111222221211111111111", "positions_angstrom": [[8.967, 6.445, 8.479], [8.445, 1.142, 13.163], [1.857, 2.541, 11.891], [4.833, 6.806, 10.05], [9.405, 0.626, 8.365], [8.495, 6.597, 12.602], [9.155, 4.891, 10.548], [9.169, 3.607, 6.61], [5.308, 5.463, 5.651], [5.686, 2.767, 13.272], [7.681, 9.164, 12.248], [7.396, 7.628, 11.99], [3.452, 9.807, 13.106], [7.286, 8.563, 8.243], [1.901, 3.538, 7.892], [9.96, 0.753, 12.696], [7.368, 0.389, 9.936], [2.027, 4.319, 9.29], [8.987, 0.001, 9.793], [3.168, 9.634, 10.248], [4.008, 9.13, 7.732], [3.614, 4.676, 9.39], [6.119, 5.39, 8.084], [0.86, 5.498, 9.152], [8.12, 8.074, 14.853], [1.097, 7.825, 14.458], [3.455, 10.267, 8.727], [5.053, 4.775, 11.633], [3.606, -0.072, 11.643], [6.698, 5.622, 6.532], [3.082, 10.198, 5.57], [9.831, 0.424, 11.087], [2.336, 0.606, 7.903], [0.647, 9.299, 15.037], [7.866, 4.524, 6.185], [0.504, 2.017, 12.62], [9.377, 0.523, 6.738], [7.292, 7.122, 6.176], [1.704, 3.716, 6.289], [3.676, 7.601, 5.436], [1.979, 0.696, 6.308], [0.175, 10.188, 13.716], [5.883, 7.174, 12.429], [3.804, 6.419, 7.616], [4.608, 0.813, 9.25], [2.953, 3.717, 14.49], [6.119, 2.577, 10.6], [8.884, 2.026, 6.286], [8.414, 7.812, 9.153], [9.402, 3.874, 8.195], [4.685, 5.792, 8.807], [0.396, 0.261, 6.161], [1.581, 3.389, 10.534], [2.7, 3.44, 12.905], [2.661, 4.949, 5.726], [9.754, 5.168, 9.1], [0.123, 4.007, 5.928], [9.966, 4.521, 12.976], [6.028, 3.536, 11.908], [3.282, 6.634, 12.296], [7.539, 7.314, 10.408], [7.172, 8.71, 6.609], [8.794, 5.097, 12.087], [2.819, 1.311, 11.481], [8.358, 9.813, 6.24], [4.127, 9.036, 6.115], [3.829, 6.07, 6.033], [2.122, 2.226, 5.732], [4.724, 6.366, 11.618], [5.899, 1.02, 10.203], [5.762, 9.239, 5.943], [9.439, 8.936, 9.616], [7.426, 4.252, 12.39], [10.042, 4.062, 14.87], [2.311, 1.318, 18.052], [4.179, 8.92, 20.911], [0.677, 5.039, 22.391], [2.426, 1.083, 22.014], [4.078, 9.75, 15.055], [7.674, 3.676, 20.921], [6.218, 4.105, 14.763], [2.427, 6.336, 22.019], [9.417, 5.086, 20.439], [7.679, 7.484, 22.446], [9.414, -0.165, 20.428], [0.676, 7.481, 22.442], [4.266, 0.288, 16.814], [0.676, 3.673, 20.916], [7.62, 9.289, 18.83], [10.054, 9.44, 16.215], [9.59, 5.441, 16.177], [5.929, 7.805, 20.63], [3.836, 6.367, 17.457], [2.426, 5.085, 20.436], [0.533, 3.866, 18.793], [2.474, 9.881, 18.1], [7.674, 2.231, 22.443], [7.676, 8.922, 20.911], [9.423, 2.559, 20.627], [9.59, 5.577, 18.403], [9.426, 7.806, 20.627], [0.675, 8.921, 20.912], [7.671, -0.211, 22.385], [0.257, 2.46, 15.63], [2.577, 6.566, 14.124], [0.68, 9.293, 18.705], [9.422, 1.085, 22.013], [5.925, 2.559, 20.63], [0.778, 2.422, 17.51], [5.928, 5.088, 20.437], [8.063, 3.386, 15.329], [2.348, 3.735, 16.97], [9.343, 9.94, 18.054], [6.511, 5.936, 15.691], [4.178, -0.214, 22.384], [2.428, 2.556, 20.624], [0.677, 2.229, 22.436], [7.587, 2.419, 17.22], [5.924, -0.164, 20.426], [4.177, 7.48, 22.441], [5.976, 1.631, 18.219], [2.427, 7.806, 20.627], [8.477, 7.091, 17.828], [5.928, 6.335, 22.024], [3.952, 7.717, 15.013], [4.054, 2.417, 17.245], [5.924, 1.082, 22.014], [8.138, 3.873, 18.38], [5.751, 3.179, 16.35], [0.668, -0.212, 22.384], [5.897, -0.352, 18.245], [2.075, 9.764, 15.848], [2.547, 5.202, 18.338], [9.505, 1.433, 17.9], [5.752, 8.702, 16.554], [3.398, 2.358, 15.217], [7.673, 5.039, 22.401], [9.425, 6.336, 22.023], [4.173, 2.228, 22.443], [4.177, 3.672, 20.918], [2.424, -0.167, 20.431], [4.026, 3.685, 18.802], [4.176, 5.038, 22.393], [4.163, 9.134, 18.794], [8.227, 6.756, 16.063], [5.33, 0.258, 11.58], [6.92, 0.165, 12.88], [7.212, 9.422, 15.535], [4.136, 4.887, 14.581], [0.892, 6.334, 18.26], [5.982, 10.281, 14.382], [7.574, 0.225, 16.757], [1.645, 4.791, 14.708], [5.104, 6.954, 16.369]]}, "run_times": ["melt and quench of 2 cells with the learned potential PET-MAD, 64 runs (154 atoms): 1,950 to 4,652 s each on 4 vCPUs (AMD EPYC, Intel Xeon).", "r²SCAN relaxation, 128 runs (154 atoms): 86 to 663 s each on 16 vCPUs (AMD EPYC, Intel Xeon).", "HSE06 single point, 4 runs (154 atoms): 330 to 685 s each on 16 vCPUs (AMD EPYC, Intel Xeon)."]}